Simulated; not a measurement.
{"formula": "BaSrPdO3", "space_group": "C2/m", "property": "Bader charges", "method": {"name": "r²SCAN, with Bader's analysis of the density", "program": "our DFT code", "known_error": "In our tests on over 100 crystals, our DFT code's and VASP's mean charges of an element differed by 0.01 e in the median, and by about 0.3 e at most, in perchlorates, where our DFT code's match a calculation with all the electrons."}, "notes": ["Sites are numbered by element in the order of the structure's list, and are given only where an element's atoms differ by 0.05 e or more.", "A Bader charge is not an oxidation state: in a salt it's usually smaller, and in an alloy it also counts how the atoms share the space.", "Our own script averages the atoms' charges, and gives any maximum of the density on a bond between two like atoms of a non-metal or metalloid to those atoms."], "caution": "The crystal's structure or ground state is in some doubt; see the notes after the results.", "values": {"mean_charges_e": {"Ba": 1.49, "Sr": 1.58, "Pd": 0.72, "O": -1.26}, "charges_of_unlike_sites_e": {"O1": -1.2, "O2": -1.31, "O3": -1.29}, "mean_basin_volumes_Å3": {"Ba": 23.0, "Sr": 16.5, "Pd": 16.7, "O": 13.8}}, "structure": {"cell": {"a": 13.551, "b": 4.036, "c": 7.42, "beta": 105.82}, "sites": [["Ba", "4i", 0.1448, 0, 0.0749], ["Sr", "4i", 0.1473, 0, 0.5712], ["Pd", "4i", 0.4994, 0, 0.7402], ["O", "4i", 0.0005, 0, 0.7221], ["O", "4i", 0.3412, 0, 0.6598], ["O", "4i", 0.3433, 0, 0.1838]], "relaxed_in": "r²SCAN", "starting_structure": "a calculated one from the Alexandria database"}, "ground_state": {"method": "r²SCAN", "program": "our DFT code", "energy_above_hull_meV_per_atom": 3, "magnetic_order": "none"}, "notes_on_the_results": {"notes": ["The remaining notes are on the crystal's structure and ground state.", "In our tests on compounds of Rh, Ir, Pd, Pt or Au with oxygen or a halogen, so narrow a gap in r²SCAN was typically 45 to 65% narrower than HSE06's, which may itself be too wide."]}, "run_times": {"this_property": ["Our DFT code, r²SCAN single point with Bader charges (12 atoms, 200 k-points): 21 s on 4 vCPUs (AMD EPYC)."]}}